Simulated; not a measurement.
{"formula": "Ag2CuGaF6", "space_group": "P2_1/c", "property": "Bader charges", "method": {"name": "r²SCAN, with Bader's analysis of the density", "program": "our DFT code", "known_error": "In our tests on over 100 crystals, our DFT code's and VASP's mean charges of an element differed by 0.01 e in the median, and by about 0.3 e at most, in perchlorates, where our DFT code's match a calculation with all the electrons."}, "notes": ["A Bader charge is not an oxidation state: in a salt it's usually smaller, and in an alloy it also counts how the atoms share the space.", "Our own script averages the atoms' charges, and gives any maximum of the density on a bond between two like atoms of a non-metal or metalloid to those atoms.", "Electrons between the atoms, as in an electride, count as an atom's unless the density has a maximum there.", "The remaining notes are on the crystal's structure and ground state.", "Without a U, r²SCAN can turn an insulating oxide or halide with moments into a metal.", "r²SCAN can give a metal moments that are too large, or that the real one lacks, and can choose the wrong order."], "values": {"mean_charges_e": {"Ag": 0.77, "Cu": 0.94, "Ga": 2.16, "F": -0.78}, "mean_basin_volumes_Å3": {"Ag": 18.4, "Cu": 11.4, "Ga": 6.5, "F": 12.0}}, "structure": {"cell": {"a": 5.593, "b": 5.463, "c": 10.046, "beta": 124.26}, "sites": [["Ag", "4e", 0.2573, 0.0392, 0.7474], ["Cu", "2a", 0, 0, 0], ["Ga", "2d", 0.5, 0, 0.5], ["F", "4e", 0.197, -0.0019, 0.2784], ["F", "4e", 0.2741, 0.6953, 0.0478], ["F", "4e", 0.343, 0.2126, 0.0313]], "relaxed_in": "r²SCAN", "starting_structure": "a calculated one from the Alexandria database"}, "ground_state": {"method": "r²SCAN", "program": "our DFT code", "energy_above_hull_meV_per_atom": 111, "magnetic_order": "ferromagnetic"}, "run_times": {"this_property": ["Our DFT code, r²SCAN single point with Bader charges (20 atoms, 360 k-points, spin-polarised): 55 s on 16 vCPUs (AMD EPYC)."]}}